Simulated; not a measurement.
{"molecule": "Se(CF3)", "what": "The cross section and rate for the ionisation of (trifluoromethyl)selenium by electrons, with its polarisability, in the gas", "formula": "CF3Se", "ligands": {"CF3": "trifluoromethyl"}, "about": "Each species is calculated as one molecule in vacuum, in its lowest form found. Molecules are chosen to fill series, and some have never been made.", "series": ["The ions of M(CF3), in the gas", "The ions of SeX, in the gas"], "method": {"structure": "The lowest form found of the neutral, a doublet, from starts that the learned potential OrbMol-v2 proposed. It was relaxed in ωB97X-D3(BJ), in PySCF.", "cross_section": "The binary-encounter-Bethe (BEB) model of Kim and Rudd (Phys. Rev. A 50, 3954), a formula with no fitted constant, on the binding and kinetic energies of Hartree–Fock orbitals from PySCF 2.15.1. Those are in def2-TZVP. The level with the largest share (95%) of the orbital that ωB97X-D3(BJ)'s ion lacks is moved to ωB97M-V's vertical ionisation energy, as is any that lies above that, and the others keep Hartree–Fock's energies, which are often too deep. The rates depend strongly on those levels, so they're rougher than the peak. It's the total over all the ions that a collision gives, but leaves out excitation followed by autoionisation. Orbitals of like energies are listed together. Atoms beyond Ne have that basis uncontracted, and SBKJC core potentials, after Huo and Kim (Chem. Phys. Lett. 319, 576). Ionisation from those cores is left out.", "on_G₀W₀'s_levels": "The same sum, on ωB97X-D3(BJ)'s orbitals in that basis, with their binding energies from PySCF's G₀W₀ (density-fitted, by analytic continuation), and with no level moved. Each estimates a band of the photoelectron spectrum, without spin–orbit coupling, though beyond about 20 eV a real band often breaks up into satellites. Levels that DFT puts deeper than 40 eV only keep DFT's energies, and are marked so. A level's make-up is Löwdin's, in the free atoms' orbitals. Each spin has levels of its own, which only roughly stand for the ion's multiplets.", "dipole_and_polarisability": "ωB97M-V without its VV10 term, in PySCF, with all electrons in x2c-TZVPPall and diffuse functions. The polarisability is the electronic part alone, from the dipole in small static fields."}, "checks_against_measurements": ["On 13 measured peak cross sections of main-group molecules (etchants, CO2 and halides of Si, Ga, Ge and Sn), BEB on Hartree–Fock's levels is off by a mean of 1.54 Å² (20.6%), and it misses the limits that were set beforehand (20% in values, 50% in their differences, and 85% of those with the right sign). Its mean signed error is -9.8%, and its largest is 3.71 Å². Its differences between related molecules are 38% off, and 10 of the 11 that are clearly not zero have the right sign. On those 13, BEB on G₀W₀'s levels is off by 22.7%, and misses the limits too. On 7 more (alcohols, oxides of nitrogen and C2H2), which are too few to judge, the two are off by 12.5% and 20.6%, or 16.1% and 19.5% with a rough value for SiMe4.", "The rates, and the cross sections away from the peak, aren't checked.", "On 240 measured photoelectron bands up to 20 eV, of 50 small closed-shell molecules with no metal (matched in order), G₀W₀ is off by a mean of 0.24 eV (1.6%) and at most 1.0 eV, which passes the limit of 3% that was set beforehand. On 58 measured first bands of closed shells, many with heavy atoms, G₀W₀ is off by a mean of 0.15 eV (1.3%) and at most 0.5 eV, which passes the limit of 3% that was set beforehand. Radicals' aren't checked.", "On 16 measured polarisabilities (of hydrides, halides, three metallocenes and OsO4), ωB97M-V is off by a mean of 0.31 Å³ (3.6%), which passes the limit of 6% that was set beforehand, as do its trends. It had no case like this one, so this counts as unchecked."], "vertical_ionisation_energy_eV": {"ωB97M-V": 10.19, "PBE0-D3(BJ)": 10.14, "r²SCAN-D4": 10.11, "B2GP-PLYP-D3(BJ)": 10.17, "CCSD(T)": 10.2}, "Hartree–Fock_orbitals_[binding_eV,kinetic_eV,electrons]": [[10.3, 17.7, 1, "moved to the ionisation energy"], [10.8, 18.0, 1], [12.6, 19.1, 1], [13.8, 46.4, 1], [14.1, 47.6, 1], [18.1, 94.7, 2], [18.5, 91.0, 4], [19.7, 84.9, 4], [20.6, 55.5, 1], [21.4, 62.1, 1], [22.8, 75.8, 4], [24.6, 48.6, 1], [25.5, 61.2, 1], [27.6, 60.6, 1], [28.4, 39.0, 1], [44.9, 105.2, 4], [47.5, 91.4, 2], [314.0, 436.6, 2], [717.1, 1013.4, 6]], "BEB_cross_section_Å²": {"12 eV": 0.246, "15 eV": 0.874, "20 eV": 1.96, "30 eV": 4.17, "50 eV": 6.46, "70 eV": 7.27, "100 eV": 7.48, "200 eV": 6.49, "500 eV": 4.13, "1000 eV": 2.59}, "its_peak": {"eV": 94, "Å²": 7.49}, "BEB_rate_coefficient_for_Maxwellian_electrons_m³_per_s": {"kT = 2 eV": {"value": 1.3e-16, "with_the_methods'_highest_and_lowest_ionisation_energies": [1.3e-16, 1.4e-16]}, "kT = 3 eV": {"value": 1.1e-15, "with_the_methods'_highest_and_lowest_ionisation_energies": [1.1e-15, 1.1e-15]}, "kT = 5 eV": {"value": 7.6e-15, "with_the_methods'_highest_and_lowest_ionisation_energies": [7.6e-15, 7.7e-15]}, "kT = 10 eV": {"value": 4.2e-14, "with_the_methods'_highest_and_lowest_ionisation_energies": [4.2e-14, 4.3e-14]}}, "on_G₀W₀'s_levels": {"G₀W₀_levels_[binding_eV,kinetic_eV,electrons,make-up]": [[10.1, 19.4, 1, "95% Se 4p"], [10.5, 19.8, 1, "95% Se 4p"], [11.7, 21.2, 1, "94% Se 4p"], [13.0, 54.4, 1, "39% Se 4p, 39% F 2p"], [13.3, 55.1, 1, "40% F 2p, 40% Se 4p"], [15.6, 96.7, 2, "100% F 2p"], [16.2, 91.0, 4, "98% F 2p"], [17.2, 85.3, 4, "99% F 2p"], [18.7, 54.6, 1, "54% F 2p, 27% Se 4s"], [19.0, 56.4, 1, "56% F 2p, 20% Se 4s"], [20.6, 77.6, 4, "74% F 2p"], [22.4, 60.6, 1, "46% F 2p, 26% Se 4s"], [22.9, 70.2, 1, "52% F 2p"], [24.5, 45.4, 1, "34% Se 4s, 21% F 2p"], [24.8, 32.7, 1, "51% Se 4s"], [38.5, 105.6, 4, "82% F 2s"], [40.0, 89.7, 1, "68% F 2s, 21% C 2s", "DFT's"], [41.3, 89.6, 1, "68% F 2s, 21% C 2s"], [287.3, 436.0, 2, "100% C 1s", "DFT's"], [675.2, 1012.8, 6, "100% F 1s", "DFT's"]], "BEB_cross_section_Å²": {"12 eV": 0.299, "15 eV": 1.02, "20 eV": 2.43, "30 eV": 5.05, "50 eV": 7.6, "70 eV": 8.45, "100 eV": 8.63, "200 eV": 7.41, "500 eV": 4.68, "1000 eV": 2.93}, "its_peak": {"eV": 92, "Å²": 8.65}, "BEB_rate_coefficient_for_Maxwellian_electrons_m³_per_s": {"kT = 2 eV": 1.6e-16, "kT = 3 eV": 1.4e-15, "kT = 5 eV": 9.2e-15, "kT = 10 eV": 5.1e-14}, "agreement": "Its first level, at 10.06 eV, is within 1% of ωB97M-V's vertical ionisation energy without its spin–orbit shift. Its peak is 15% above that on Hartree–Fock's levels, and its rate at kT = 3 eV is 21% above theirs."}, "in_ωB97M-V": {"dipole_moment_D": 1.27, "mean_polarisability_Å³": 6.31}, "atoms_in_ωB97X-D3(BJ)_Å": "Se 0.000 0.000 0.000; F 0.712 -0.606 2.589; C -0.391 -0.341 1.882; F -0.969 0.753 2.401; F -1.226 -1.372 2.048", "run_times": ["ωB97X-D3(BJ) relaxations of a neutral species, with its vibrations, and its single points in four functionals and with spin–orbit coupling, and its ions at that structure, its Hartree–Fock orbitals and its dipole in small fields, in PySCF (5 atoms): 552 s on 4 vCPUs (AMD EPYC).", "ωB97X-D3(BJ) single points of a neutral and its cation, with the neutral's Hartree–Fock orbitals and G0W0 levels, in PySCF (5 atoms): 57 s on 4 vCPUs (AMD EPYC)."]}